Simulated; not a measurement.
{"material": "amorphous Al₇₆Mg₂₄ oxide", "nominal_atomic_percent": {"Al": 31.93, "Mg": 10.08, "O": 57.98}, "how_its_cells_were_made": "The learned potential PET-MAD-S 1.6 cooled 6 melts of about 100 atoms (starting temperature 3100 to 3500 K) at 68 to 76 K/ps, with its pressure corrected to DFT's, to 45% of their starting temperature, and then to 300 K in a few ps. VASP, in r²SCAN+rVV10 without spin, then relaxed each glass's atoms and volume at 0 K. Springs kept the hot anions from pairing. So fast a quench leaves more disorder than a real glass has, and the composition may really crystallise or unmix.", "cell": "Number 1 of 6. One cell's values scatter about the glass's.", "atoms_in_the_cell": {"Al": 32, "Mg": 10, "O": 58}, "structure": {"method": "A learned potential's quench, last relaxed in r²SCAN+rVV10 by our DFT code.", "cubic_cell_side_angstrom": 10.227, "positions_angstrom": {"Al": [[9.07, 2.65, 10.1], [5.52, 2.73, 5.44], [5.63, 6.72, 1.73], [10.22, 4.88, 2.34], [1.83, 1.55, 8.77], [7.83, 5.24, 0.49], [7.8, 6.24, 3.22], [7.81, 9.31, 7.36], [6.99, 6.58, 6.36], [2.11, 3.47, 3.67], [4.34, 2.89, 8.33], [9.23, 1.89, 7.32], [8.94, 0.02, 0.25], [7.82, 0.77, 4.91], [7.03, 9.3, 2.61], [2.55, 8.89, 2.94], [3.0, 6.09, 7.89], [3.05, 6.91, 0.7], [5.06, 4.28, 2.92], [0.57, 0.81, 3.75], [5.16, 9.07, 5.26], [1.32, 8.72, 9.07], [1.46, 6.21, 4.91], [0.32, 5.03, 9.62], [1.93, 8.97, 5.94], [4.63, 8.76, 7.88], [6.31, 2.56, 0.62], [8.97, 4.57, 5.22], [2.82, 4.03, 0.82], [7.28, 3.64, 7.88], [2.73, 1.61, 5.87], [4.55, 9.62, 0.74]], "Mg": [[1.67, 1.0, 1.15], [4.62, 0.85, 3.08], [0.06, 8.17, 1.82], [8.21, 7.82, 9.91], [10.02, 6.78, 7.45], [0.98, 3.9, 7.0], [5.46, 5.64, 9.07], [4.42, 6.07, 4.92], [7.99, 2.63, 2.88], [6.24, 0.77, 8.65]], "O": [[6.7, 9.77, 4.34], [6.89, 4.01, 9.78], [4.04, 9.16, 3.89], [1.25, 4.93, 0.91], [5.08, 4.22, 4.71], [1.59, 7.94, 4.54], [1.98, 7.58, 1.88], [2.8, 6.09, 6.06], [2.08, 10.21, 9.43], [3.28, 0.08, 1.76], [1.28, 5.47, 8.19], [9.13, 6.1, 9.64], [5.15, 2.09, 9.68], [4.89, 9.71, 9.28], [3.61, 9.18, 6.49], [6.85, 5.16, 2.15], [9.08, 4.03, 1.09], [7.78, 5.85, 4.94], [9.35, 6.46, 2.4], [1.59, 0.38, 5.21], [0.71, 1.83, 7.42], [5.86, 2.8, 2.28], [8.46, 9.2, 1.6], [0.93, 8.45, 7.32], [4.28, 1.55, 4.97], [3.41, 3.57, 2.46], [3.2, 1.8, 7.57], [7.86, 1.69, 0.86], [2.38, 7.34, 9.35], [0.07, 5.55, 5.87], [6.77, 7.6, 2.82], [10.19, 1.27, 0.06], [9.21, 4.02, 3.61], [5.87, 0.01, 1.73], [1.24, 2.18, 2.88], [4.49, 7.9, 1.04], [3.95, 5.36, 0.45], [4.57, 6.0, 2.96], [5.67, 7.39, 5.58], [4.56, 7.05, 8.08], [7.97, 2.05, 8.55], [6.83, 5.3, 7.51], [8.58, 0.42, 6.48], [3.91, 4.55, 8.21], [6.69, 6.65, 0.18], [0.95, 9.77, 2.63], [6.08, 9.59, 6.99], [8.23, 7.65, 7.11], [5.8, 2.73, 7.21], [9.9, 3.61, 8.87], [7.84, 9.68, 9.09], [8.69, 3.42, 6.52], [1.39, 5.09, 3.54], [9.07, 1.01, 3.76], [7.01, 2.26, 4.7], [2.41, 2.64, 10.06], [10.07, 8.72, 10.04], [2.03, 3.17, 5.4]]}}, "density": {"method": "The volume that VASP's r²SCAN+rVV10 gave after the learned potential's quench.", "known_error": "It was 4% from the measured density (root mean square) in 45 oxide glasses and dense films.", "g_per_cm3": 3.16}, "thermal_conductivity": {"method": "Calculated by the harmonic theory of Allen and Feldman, in r²SCAN+rVV10 without spin, by our plane-wave PAW DFT code. That relaxed the cell's atoms again at its volume, to 0.003 eV/Å, and found its force constants by perturbation theory, at 500 eV and Γ. They were interpolated to 4×4×4 wavevectors, with the long-ranged forces of the Born charges. A mode's diffusivity sums its couplings to the others by the heat flux, and we gave that sum's delta function a Gaussian's standard deviation of 1.4 meV, which is four spacings of the lower half of the modes. The modes have Bose–Einstein statistics, and the structure is frozen at every temperature. Anharmonicity, the long free paths of sound waves, any electrons' heat and a film's interfaces are left out.", "known_error": "It usually reads low, and it failed its check on films. For about 55 bulk oxide glasses at room temperature, it gave a median 0.8 of the measured value, and 0.65 to 1.1 for eight in ten. About a quarter of those were measured as diffusivities, which we multiplied by our own heat capacities. For 19 oxide and nitride films the median was 0.8 too, but that range was 0.5 to 1.6, and it predicted the changes between one laboratory's films no better than assuming none. In–Zn and In–Ga–Zn oxides read 0.45 to 0.75, and no oxide of Hf or Zr could be checked. Other temperatures are nearly unchecked, and the cold values can be much lower still, as Si₃N₄'s was at 100 K.", "cautions": ["Some of these results are doubtful; see the notes after them."], "at_300_k_w_per_m_k": 1.59, "along_x_y_and_z_at_300_k_w_per_m_k": [1.63, 1.53, 1.63], "by_temperature_w_per_m_k": {"100 K": 0.644, "150 K": 1.0, "200 K": 1.27, "250 K": 1.46, "300 K": 1.59, "400 K": 1.77, "500 K": 1.87, "600 K": 1.93}, "notes_on_the_results": {"cautions": ["In this cell, some interpolated modes away from Γ are imaginary, and are left out.", "In this cell, halving or doubling the Gaussian changes the value at 100 K by 10%."]}}, "dielectric_response": {"method": "Perturbation theory in r²SCAN+rVV10 by our DFT code, on a shifted 2×2×2 mesh, with the ions' part from the harmonic modes at Γ. One soft mode can dominate that part in a cell.", "known_error": "These weren't themselves checked against measurements. In 356 oxide cells both constants were a median 2% above those of a method in VASP, whose static constant erred by about 25% against measured oxides. That one was 1.6 to 1.8 times too high for five of nine films with much La or Zr, and only 0.4 to 0.6 of the four highest measured constants, those of Nb₂O₅, SrTa₂O₆, LaLuO₃ and a bismuth borate.", "electronic_dielectric_constant": 2.85, "static_dielectric_constant": 13.3, "mean_born_charges_e": {"Al": 2.7, "Mg": 2.07, "O": -1.85}}, "run_times": ["r²SCAN+rVV10 relaxation, perturbation theory with a field and Allen–Feldman sums in our DFT code (100 atoms): 345 s on 16 vCPUs (AMD EPYC)."]}